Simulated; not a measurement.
{"formula": "C5H9N2NaO6", "space_group": "P-1", "property": "band gap under pressure", "method": {"name": "r²SCAN+rVV10, from cells of slightly less and more volume with the shape and atoms relaxed, at 0 K", "program": "dft", "known_error": "In our tests of r²SCAN on nine mostly stiff crystals without moments, the gap's dE/d ln V was on average 1.0 eV from the measured one and its dE/dP 7 meV per GPa, though a soft crystal's error per GPa can be many times that."}, "notes": ["Its molecules, chains or layers are only weakly bound to one another, so the modulus, and any slope per GPa, is rough.", "The remaining notes are on the crystal's structure and ground state.", "The gap in r²SCAN+rVV10 is typically 20 to 30% too narrow, by our tests."], "structure": {"cell": {"a": 6.319, "b": 6.742, "c": 10.869, "alpha": 74.98, "beta": 77.78, "gamma": 77.07}, "sites": [["Na", "2i", 0.2432, 0.0985, 0.4498], ["C", "2i", 0.2557, 0.35, 0.9231], ["C", "2i", 0.3006, 0.7751, 0.0858], ["C", "2i", 0.3329, 0.2779, 0.038], ["C", "2i", 0.404, 0.3618, 0.803], ["C", "2i", 0.4385, 0.7835, 0.9669], ["O", "2i", 0.0325, 0.9239, 0.3659], ["O", "2i", 0.0913, 0.4006, 0.3214], ["O", "2i", 0.1402, 0.8794, 0.863], ["O", "2i", 0.3373, 0.4336, 0.6953], ["O", "2i", 0.4747, 0.7681, 0.5003], ["O", "2i", 0.4645, 0.8866, 0.747], ["N", "2i", 0.3444, 0.854, 0.8526], ["N", "2i", 0.374, 0.7069, 0.197], ["H", "2i", 0.0373, -0.0054, 0.7076], ["H", "2i", 0.0621, 0.5313, 0.6822], ["H", "2i", 0.0818, 0.4039, 0.9198], ["H", "2i", 0.1248, 0.8295, 0.089], ["H", "2i", 0.1539, 0.828, 0.3286], ["H", "2i", 0.1758, 0.5123, 0.2988], ["H", "2i", 0.2251, 0.2723, 0.1305], ["H", "2i", 0.4272, 0.6588, 0.5724], ["H", "2i", 0.466, 0.3017, 0.5717]], "relaxed_in": "r²SCAN+rVV10", "starting_structure": "a measured one from the Crystallography Open Database"}, "values": {"gap_slope_with_pressure_meV_per_GPa": -80.1, "gap_slope_with_log_volume_eV": 1.56, "least_direct_gap_slope_with_log_volume_eV": 1.43, "hydrostatic_bulk_modulus_GPa": 19.5}, "ground_state": {"method": "r²SCAN+rVV10", "program": "dft", "energy_above_hull_meV_per_atom": 273, "band_gap_eV": 2.23, "magnetic_order": "none"}, "notes_on_the_results": {"notes": ["With 2% less and more volume (steps of 0.02 in ln V), and the shape and atoms relaxed, the pressure changes by +0.41 and −0.37 GPa, which is a bulk modulus of 19.5 GPa. Each 1% of volume changes a by 0.28%, b by 0.66% and c by 0.22%, and the angles too.", "The r²SCAN+rVV10 gap changes by −32 meV when squeezed and by +30 meV when stretched, so dE/d ln V is 1.56 eV and dE/dP is −80.1 meV per GPa.", "The least direct gap changes by −30 meV when squeezed and by +28 meV when stretched, so its dE/d ln V is 1.43 eV and its dE/dP is −73.4 meV per GPa.", "The remaining notes are on the crystal's structure and ground state.", "Its volume ends 6% smaller than in the measured structure from which it began. The calculation leaves out thermal and zero-point expansion."]}, "run_times": {"this_property": ["r²SCAN+rVV10 relaxation in a fixed cell, 11 runs (46 atoms, 108 k-points): from 26 s (1 step) to 72 s (8 steps) on 16 vCPUs (AMD EPYC), summing to 9.0 min.", "r²SCAN+rVV10 single point with band energies, 3 runs (46 atoms, 24 k-points, bands at 42 k-points): 11 to 17 s each on 16 vCPUs (AMD EPYC), summing to 41 s.", "Together these used 2.6 vCPU-hours."]}}